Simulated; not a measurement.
{"formula": "ThBiSb", "space_group": "P4/nmm", "property": "relaxed structure and formation energy", "method": {"name": "r²SCAN+rVV10", "program": "our DFT code"}, "notes": ["A learned potential took the relaxation's first steps, and DFT finished it. No distortion of lower symmetry was looked for, except any that an order of spins or orbitals brings, so the crystal may be unstable against one.", "The values with spin–orbit coupling rest on a further run, with no atom moved. All the others leave it out. In our tests on ThN and ThTe, the coupling raised the formation energy by 0.01 eV per atom in our DFT code, but by 0.06 and 0.03 in VASP.", "The hull is built from a list of measured and predicted phases of these elements, in the same method. Most of those were relaxed by a learned potential and then loosely by DFT, which in a few left the potential's cell as it was.", "In our tests the cohesive energies of Th to Cm missed by up to 1 eV per atom.", "Without spin–orbit coupling, which lowers free atoms of Tl, Pb, Bi and Po, the cohesive energy is too high.", "The states at the Fermi level are averaged over about 0.1 eV.", "The formation energy is relative to fcc Th, rhombohedral Bi and rhombohedral Sb.", "Our list of phases has no other structure of this formula, so none was compared.", "Thorium has no stable isotope, so this crystal is radioactive."], "structure": {"origin_choice": 2, "cell": {"a": 4.475, "c": 9.198}, "sites": [["Th", "2c", 0.25, 0.25, 0.288], ["Bi", "2a", 0.75, 0.25, 0], ["Sb", "2c", 0.25, 0.25, 0.639]], "relaxed_in": "r²SCAN+rVV10", "before_relaxation": {"source": "a calculated one from the Alexandria database", "space_group": "P4/nmm", "origin_choice": 2, "cell": {"a": 4.515, "c": 9.195}, "sites": [["Th", "2c", 0.25, 0.25, 0.2894], ["Bi", "2a", 0.75, 0.25, 0], ["Sb", "2c", 0.25, 0.25, 0.642]]}}, "values": {"formation_energy_eV_per_atom": -0.839, "energy_above_hull_meV_per_atom": 0, "cohesive_energy_eV_per_atom": 4.74, "band_gap_eV": 0.0, "states_at_fermi_level_per_eV_per_atom": 0.32, "unenhanced_sommerfeld_coefficient_mJ_per_K2_per_mol_of_atoms": 0.75, "density_g_per_cm3": 10.14, "volume_Å3_per_atom": 30.71, "magnetic_order": "none", "formation_energy_with_spin_orbit_eV_per_atom": -0.836, "band_gap_with_spin_orbit_eV": 0.0, "states_at_fermi_level_with_spin_orbit_per_eV_per_atom": 0.3, "dimensions_of_bonding": 3, "is_polar": false, "nearest_neighbours_Å": {"Bi–Bi": 3.16, "Th–Sb": 3.23}, "neighbours": {"Th": "5 Sb (1 at 3.23 and 4 at 3.24 Å) and 4 Bi at 3.47 Å", "Bi": "4 Bi at 3.16 Å and 4 Th at 3.47 Å", "Sb": "5 Th (1 at 3.23 and 4 at 3.24 Å) [square pyramid]"}, "lowest_mixture_of_other_formulas": [{"formula": "Th3Sb4", "space_group": "I-43d", "share_of_atoms": 0.583, "formation_energy_eV_per_atom": -1.115, "structure_is_from": "the Materials Project"}, {"formula": "ThBi2", "space_group": "P4/nmm", "share_of_atoms": 0.25, "formation_energy_eV_per_atom": -0.69, "structure_is_from": "the Materials Project"}, {"formula": "Bi", "share_of_atoms": 0.167}], "energy_above_that_mixture_meV_per_atom": -16}, "notes_on_the_results": {"notes": ["The relaxed crystal is itself among the listed phases, one from Alexandria.", "No lower state came from starting with parallel spins."], "on_the_method": {"known_error": "On compounds with a large volume per atom in our tests, it missed measured formation enthalpies by 0.06 eV per atom and volumes by 1.7% on average. Its competing phases and elements may have used any of our builds. Put on one zero, their energies agreed within 0.13 meV per atom in nine of ten, but about one magnetic run in fifty ended in another state."}}, "run_times": {"relaxation_and_ground_state": ["The learned potential PET-MAD, first guess at the structure, which DFT may not use (6 atoms): 8 s on 4 vCPUs (AMD EPYC).", "Our DFT code, r²SCAN+rVV10 single point, 5 runs (6 atoms): from 8 s (192 k-points, light settings) to 20 s (192 k-points, spin-polarised, light settings) on 4 vCPUs (Intel Xeon), summing to 66 s.", "Our DFT code, r²SCAN+rVV10 relaxation (6 atoms, 196 k-points, 5 steps): 23 s on 4 vCPUs (Intel Xeon).", "Our DFT code, r²SCAN+rVV10 relaxation (6 atoms, 486 k-points, 4 steps): 8 s on 16 vCPUs (Intel Xeon).", "Our DFT code, r²SCAN+rVV10 single point with band energies (6 atoms, 294 k-points, bands at 126 k-points): 4 s on 16 vCPUs (AMD EPYC).", "Our DFT code, r²SCAN+rVV10 single point with density of states (6 atoms, 128 k-points, 1,024-point k-mesh for the density of states): 14 s on 4 vCPUs (Intel Xeon).", "Our DFT code, r²SCAN+rVV10+SOC single point with density of states (6 atoms, 128 k-points, 1,024-point k-mesh for the density of states): 17 s on 16 vCPUs (Intel Xeon).", "Together these used 15 vCPU-minutes."]}}